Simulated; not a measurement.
{"formula": "Cu2In2Te3S", "space_group": "C2", "property": "point defect", "of": {"defect": "Sn on In's site"}, "method": {"name": "r²SCAN+rVV10 supercell at one k-point, searched from several starting structures in PBEsol, corrected for its size, and set against HSE06's band edges", "program": "VASP 6.6.1, with our DFT code for the band edges and the permittivity, and pydefect 0.10.1 for the correction", "known_error": "Twenty donors' levels were 0.15 eV from measured ones on average, but the seven deeper than 0.1 eV were 0.4 off and the worst 1.4; formation energies were 0.5 eV off for Schottky and Frenkel pairs, nearly all in halides, and a like calculation of neutral oxygen vacancies was 0.8 eV off."}, "notes": ["Charges from +1 to −1 were calculated, in a supercell of 48 atoms whose images lie 11.3 Å apart. There, at one mean-value k-point, away from Γ, VASP relaxed eleven defect structures with PBEsol, and then, with r²SCAN+rVV10, the best at each charge that the defect held. A relaxation stops, often at its first step in the second functional, once it is predicted to gain under 4 meV more in the first or 8 meV in the second, and that gain is counted. One that runs out of steps may have up to 50 meV left. The size correction (after Kumagai and Oba) uses a static permittivity of 12.5 to 13.7 by axis, from our DFT code's perturbation theory with r²SCAN. That functional gives this crystal a direct gap of only 0.45 eV, so the permittivity is a rough one, from a coarse k-mesh that avoids the points of high symmetry.", "The remaining notes are on the crystal's structure and ground state.", "r²SCAN+rVV10 puts Cu's and Ag's filled d levels too high, so such a compound's gap is typically 0.6 to 1.1 eV too narrow, and can close.", "With spin–orbit coupling a gap in r²SCAN+rVV10 is usually too narrow, so it needn't be nearer the real one than the gap without."], "caution": "Some of these results are doubtful; see the notes after them.", "structure": {"cell": {"a": 13.473, "b": 6.014, "c": 6.04, "beta": 116.6}, "sites": [["Cu", "4c", 0.1131, 0, 0.8351], ["In", "4c", 0.1203, 0.4564, 0.3844], ["Te", "2a", 0, 0.759, 0], ["Te", "4c", 0.2492, 0.7257, 0.7884], ["S", "2b", 0, 0.2036, 0.5]], "relaxed_in": "r²SCAN+rVV10", "starting_structure": "a calculated one from the Open Quantum Materials Database"}, "values": {"host_band_gap_eV": 0.99, "stable_charges": [1, 0, -1], "transition_levels": [{"charges": "+1/0", "above_valence_band_eV": 0.69, "below_conduction_band_eV": 0.3}, {"charges": "0/-1", "above_valence_band_eV": 0.84, "below_conduction_band_eV": 0.15}], "formation_energy_with_fermi_level_at_valence_band_top_eV": {"+1": 0.03, "0": 0.72, "-1": 1.56}, "formation_energy_with_fermi_level_in_mid_gap_eV": 0.53, "growth_for_these_energies": {"favours_the_defect": "most", "chemical_potentials_from_elements_at_0_K_eV": {"Sn": -0.35, "In": -0.89}, "in_equilibrium_with": ["the phases into which the crystal would decompose, in its place", "solid CuInTe₂ from the Materials Project", "solid SnTe from the Materials Project", "solid Cu₅Sn₂Te₇ from the Materials Project"]}, "unpaired_electrons": {"+1": 0, "0": 1, "-1": 0}, "capture_of_a_carrier": {"charge_before": 0, "captures": "hole", "zero_phonon_line_eV": 0.69, "relaxation_energy_eV": 0.22, "mean_phonon_energy_meV": 18, "huang_rhys_factor": 12.4, "classical_barrier_to_nonradiative_capture_eV": 0.25, "emission_peak_if_radiative_eV": 0.47, "emission_width_at_300_K_eV": 0.26}}, "ground_state": {"method": "r²SCAN+rVV10", "program": "our DFT code", "energy_above_hull_meV_per_atom": 20, "magnetic_order": "none"}, "notes_on_the_results": {"notes": ["Aligned by the mean electrostatic potential, HSE06's valence-band top lies 0.42 eV below r²SCAN+rVV10's, and its conduction-band bottom 0.15 eV above r²SCAN+rVV10's, whose gap is 0.43 eV with the supercell's settings. These values leave out spin–orbit coupling, which narrows the ground state's gap by 0.12 eV. Unless it is said below, a deep level stays put while those edges move, so its depth changes by that edge's shift.", "At a charge of +1, it has 1 S at 2.51 Å and 3 Te at 2.80 to 2.82 Å, where In had 1 S at 2.54 Å and 3 Te at 2.78 to 2.82 Å. At a charge of 0, with one unpaired electron and 73% of the atoms' spin on one S, one Sn and three Te, it has 1 S at 2.65 Å and 3 Te at 2.89 to 2.91 Å, where In had 1 S at 2.54 Å and 3 Te at 2.78 to 2.82 Å. At a charge of −1, it has 1 S at 2.90 Å and 3 Te at 2.97 to 3.03 Å, where In had 1 S at 2.54 Å and 3 Te at 2.78 to 2.82 Å, and lies 0.5 Å off the site, and one S atom has moved 0.8 Å away from the defect's site.", "These energies put the crystal 20 meV per atom above its competing phases of other formulas, which is within the functional's error, so it is taken as level with them, which narrows the chemical potentials' range or fixes them.", "At a charge of 0 the defect can capture a hole from the valence-band top, which frees 0.69 eV. The atoms then move, by 4.2 amu^½ Å in mass-weighted distance, and give 0.22 eV to phonons, so the emission peaks at 0.47 eV. By the forces that set off that motion, the phonons' mean energy is 18 meV, and so the Huang–Rhys factor is 12. That makes the band 0.15 eV wide at half its height in the cold, and 0.26 eV at 300 K. The two states' parabolas cross 0.25 eV up, which is the classical barrier to capture without light. Any error in HSE06's gap passes into these energies. Stiff modes rule the phonons' mean energy, so the Huang–Rhys factor is a lower bound. In our tests in GaN, this method's emission peaks were 0.15 to 0.9 eV too low.", "Not every starting structure settled in the search for a distortion that traps an electron at a charge of +1, so a lower state at a charge of 0 may have been missed.", "The level (0/−1) lies inside r²SCAN's own conduction band, and would leave the gap if it moved with that edge to HSE06's. The charge 0 is stable by only 0.08 eV, which is within this method's error, so it may not be stable at all. Only the nearest neighbours are listed, so longer bonds may be left out."]}, "run_times": {"this_property": ["Our DFT code, r²SCAN single point, 2 runs (8 atoms): 14 s (50 k-points) and 20 s (200 k-points) on 4 vCPUs.", "Our DFT code, r²SCAN single point with band energies, 3 runs (8 atoms): from 10 s (5×5×5 k-mesh, bands at 4 k-points) to 40 s (96 k-points, bands at 194 k-points) on 4 vCPUs, summing to 67 s.", "Our DFT code, HSE06 single point with band energies (8 atoms, 75 k-points, bands at 1 k-point): 2.0 min on 16 vCPUs (Intel Xeon).", "Our DFT code, HSE06 single point (8 atoms, 75 k-points): 62 s on 16 vCPUs (AMD EPYC).", "Our DFT code, r²SCAN DFPT permittivity and Born charges with their ground state (8 atoms, 48 k-points): 6.6 min on 4 vCPUs (AMD EPYC 9R45).", "Our DFT code, r²SCAN DFPT Γ-point phonons with their ground state (8 atoms, 48 k-points): 29 min on 4 vCPUs (AMD EPYC 9R45).", "pydefect, finite-size charge corrections, 12 runs: 2 to 3 s each on 4 vCPUs (AMD EPYC), summing to 25 s.", "Its runs, timed or not, include those on the perfect crystal, and any on an element, but not those behind its hull of competing phases."]}}